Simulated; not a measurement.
{"formula": "Sr0.114Ba0.886O2", "space_group": "I4/mmm", "property": "random alloy", "of": {"alloy": "Sr1-xBaxO2", "x": 0.886}, "method": {"name": "r²SCAN on a special quasirandom cell of 105 atoms, at 0 K and without the entropy of mixing; the gap is HSE06's without spin–orbit coupling, self-consistent on one k-point, plus what a dense mesh adds in the end members, and with degenerate band edges averaged", "program": "The DFT code, and icet 4.0 for the arrangement", "known_error": "In our tests on 150 semiconductors to which it gave 1 to 4 eV, HSE06 missed the measured gap by 0.3 eV on average, and was up to about 1 eV too narrow in ionic ones."}, "notes": ["In our tests two codes' mixing energies differed by up to 1.3 meV per atom, which here would be 0.04 eV in the interaction parameter.", "The cell holds only 4 Sr atoms, so it is a rough stand-in for a random alloy, above all for the bowing.", "The distances are means over each shared site's 10 nearest atoms.", "The formation energy is relative to bcc Ba, fcc Sr (ferromagnetic in r²SCAN, unlike the real metal; the moments lower that metal by about 8 meV per Sr atom) and O₂ molecules.", "Coordinates of k are in the reciprocal axes of the conventional cell."], "structure": {"cell": {"a": 3.788, "c": 6.828}, "sites": [[{"Sr": 0.114, "Ba": 0.886}, "2a", 0, 0, 0], ["O", "4e", 0, 0, 0.3922]], "relaxed_in": "r²SCAN", "starting_structure": "one between the relaxed SrO2 and BaO2, both begun in the structure of SrO2, which is a measured one from the Crystallography Open Database"}, "values": {"band_gap_eV": 3.93, "band_gap_with_spin_orbit_eV": 3.92, "gap_type": "direct", "valence_top_at": "zone-boundary point k = (0, 0, 1)", "conduction_bottom_at": "zone-boundary point k = (0, 0, 1)", "bowing_at_this_x_eV": -0.14, "end_members_gaps_in_this_structure_eV": {"SrO2": 4.68, "BaO2": 3.82}, "mixing_energy_meV_per_atom": 4.8, "interaction_parameter_eV_per_shared_site": 0.141, "formation_energy_eV_per_atom": -2.083, "density_g_per_cm3": 5.55, "volume_Å3_per_atom": 16.33, "volume_above_vegards_law_percent": 0.4, "mean_nearest_neighbour_distances_Å": {"Sr–O": 2.68, "Ba–O": 2.77}}, "ground_state": {"method": "r²SCAN", "program": "dft", "energy_above_hull_meV_per_atom": 5}, "notes_on_the_results": {"notes": ["The structure is the supercell's average, in SrO2's symmetry, and the atoms lie up to 0.45 Å from its sites. A learned potential took the relaxation's first steps, and DFT finished it.", "The SrO₂ on the hull lies 9 meV per atom below a measured form, which is in space group I4/mmm (COD 1010114)."]}, "run_times": {"this_property": ["r²SCAN single point, 2 runs (3 atoms): 4 s (200 k-points, spin-polarised) and 4 s (864 k-points) on 4 vCPUs (Intel Xeon 6975P-C).", "r²SCAN relaxation (3 atoms, 200 k-points, 6 steps): 3 s on 4 vCPUs (AMD EPYC 9R45).", "r²SCAN single point with band energies, 2 runs (3 atoms, 200 k-points): 4 s (bands at 10 k-points) and 5 s (bands at 114 k-points) on 4 vCPUs (AMD EPYC).", "The learned potential PET-MAD, first guess at the structure, which DFT may not use (3 atoms): 11 s on 4 vCPUs (AMD EPYC).", "r²SCAN single point, 4 runs (3 atoms): from 5 s to 7 s (both of those: 280 k-points) on 4 vCPUs (AMD EPYC), summing to 24 s.", "r²SCAN relaxation (3 atoms, 200 k-points, 5 steps): 7 s on 4 vCPUs (AMD EPYC).", "r²SCAN relaxation (105 atoms, 2×2×2 k-mesh, 5 steps): 61 s on 16 vCPUs (AMD EPYC).", "r²SCAN single point with band energies, 4 runs (3 atoms): from 4 s (35 k-points, bands at 3 k-points) to 6 s (200 k-points, bands at 105 k-points) on 4 vCPUs (AMD EPYC), summing to 20 s.", "r²SCAN single point with band energies (105 atoms, 1 k-point, bands at 9 k-points): 57 s on 16 vCPUs (AMD EPYC).", "The learned potential PET-MAD, relaxations of the shaken end members, with the choice of their supercell (105 atoms): 67 s on 4 vCPUs (AMD EPYC).", "HSE06 single point with band energies, 4 runs (3 atoms, bands at 3 k-points): from 5 s (128 k-points) to 6 s (35 k-points) on 16 vCPUs (AMD EPYC), summing to 21 s.", "icet and the learned potential PET-MAD, search for a special quasirandom structure, and its relaxation to start DFT from (105 atoms): 90 s on 4 vCPUs (AMD EPYC).", "r²SCAN+SOC single point with band energies, 2 runs (3 atoms, 35 k-points, bands at 3 k-points): 5 to 7 s each on 4 vCPUs (AMD EPYC).", "HSE06 single point with unfolded bands (105 atoms, 1 k-point, bands at 2 k-points): 18 min on 16 vCPUs (AMD EPYC).", "Together these used 5.7 vCPU-hours.", "Its runs, timed or not, include those on its pure end members."]}}